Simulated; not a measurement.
{"what": "The least recoil energy that knocks H off a surface, as in sputtering and in the ion step of plasma atomic layer etching", "surface": "α-cristobalite SiO₂(101) with 4.9 F per nm², then modified (added HF: 8 in the cell, or 4.9 per nm²)", "kick": "It's given to the H atom, and not to the ligands that hang on it, along the outward normal.", "series": "Other records change the material, its ending, the modifier, its coverage, the kicked atoms or the angle.", "method": "Born–Oppenheimer molecular dynamics in plane-wave PAW DFT, with r²SCAN in VASP, a cutoff of 400 eV and no dipole correction. It has Γ alone, Gaussian smearing of 0.08 eV, whose free energy it follows, and the PAW files F, H, O and Si.", "search": "The kicked atoms are given one common velocity, and the rest start still, at 0 K. Velocity Verlet moves them on VASP's forces, with no thermostat and a time step that keeps each move under about 0.1 Å. As bonds stretch, the electrons are solved again from spin-polarised starts, and a lower state is taken. A trial near the threshold then goes back to about where that state became the lower. The energy that it still gains is added to the outward motion of the kicked atoms and their ligands. A trial ends once the leading atom has turned back, or has come clear, with whatever it carries, by 2.5 Å more than the covalent radii's sum and at least 4 Å, or by 0.8 Å less once it's over the whole slab and pulled by under 0.2 eV/Å. One that does neither in 1.6 ps or 700 steps, or that nears the slab's next image, counts as not leaving. One that is clear counts as leaving if it has energy to spare. That is its kinetic energy along the normal, less the binding that remains and the numerical drift of the total energy, of which a hot molecule, or one with atoms that weren't kicked, is charged only its rise's share. The binding comes from the slab and the fragment calculated apart, each neutral and as it stands. Kicks are tried until one that takes it off and one that doesn't lie within 6%. That assumes that a stronger kick never does less, which can fail where the atom runs into others or can take them with it. Where that seemed likely, a weaker kick was tried too.", "limits": "This is one site and one direction, and counts only the first flight. What leaves is taken to be neutral, and the electrons stay in their lowest state that was found. Their total spin is free to change, which a real flight may be too quick for, and would then cost more. There are no vibrations, which would spread the threshold, and no spin–orbit coupling, which would lower it for a heavy open-shell atom. It isn't the ion energy at which sputtering begins, since an ion passes on only part of its energy, and that has to be turned outwards.", "check_against_measurements": "Three thresholds in r²SCAN were checked against electron-beam damage. A threshold's largest part is the energy to free an atom, which was checked by 24 elements' cohesive energies, without zero-point or spin–orbit terms. In r²SCAN those are a mean of 0.36 eV (6%) off, and the differences between elements 0.51 eV (25%), of which 94% have the right sign. The three thresholds meet the marks that were set beforehand, and those differences miss theirs, of 20%. Neither check has a surface of this sort, so it's unchecked.", "slab": "F₁₆H₁₆O₅₆Si₃₂, over 163 Å². The slab was cut from the bulk crystal, with two sheets of tetrahedra. Its lowest layers are held at the bulk's places, and their cut bonds are capped with H. Its top was annealed with the learned potential PET-MAD-S 1.6, and r²SCAN+rVV10 then chose among several forms. The modified layer is the lowest, in r²SCAN+rVV10 in our DFT code, of those that learned potentials proposed after 17,589 trial structures. A plasma leaves a layer that is less ordered, and often thicker. Its lattice is r²SCAN+rVV10's, from our DFT code. Its free atoms were relaxed in r²SCAN in VASP, to a largest force of 0.03 eV/Å.", "threshold_in_r²SCAN": {"eV": 7.25, "between_eV": [7.057, 7.445], "found": "as the middle of those two kicks, to within 2.7%", "the_H_leaves_just_above_it_as": "H", "ratio_to_the_frozen_removal_energy": 1.13}, "the_kicked_atoms": {"about": "In r²SCAN, before the kick. Bonds are judged by distance, up to 1.25 times the covalent radii's sum, but none is counted between a compound's cations, and only one for an H on a non-metal. Bader's charges scatter by about 0.1 e between like atoms.", "kicked_mass_Da": 1.0, "depth_of_the_H_under_the_highest_atom_Å": 1.16, "bonds_to_the_rest_Å": {"H–F": [0.99]}, "Bader_charges_e": {"the_kicked_H": 0.79, "mean_of_the_atoms_that_hold_it": {"F": -0.85}}, "the_slab's_gap_on_these_k_points_eV": 7.11}, "frozen_removal_energy": {"about": "The energy to take the kicked atoms far away with every atom frozen, theirs and the slab's, as single points on the r²SCAN structure. The slab and the free atoms are each neutral, and each the lowest that a few starting spins led to. The other methods start from r²SCAN's electronic states, and only rVV10 has long-range dispersion. Nothing relaxes, so it's more than a desorption energy.", "eV": {"r²SCAN": 6.39, "r²SCAN+rVV10": 6.41, "PBEsol": 6.56, "RPBE": 5.99, "HSE06": 6.51}, "the_methods": "agree that it costs energy", "spread_eV": 0.57, "spread_%_of_r²SCAN's": 9.0, "moments_in_r²SCAN_μB": {"free H": 1, "the slab that is left": 1.0}}, "trials_in_r²SCAN": [{"kick_eV": 7.057, "outcome": "the H turned back", "after_fs": 139, "steps_calculated": 289, "highest_rise_of_its_centre_with_any_ligands_still_near_it_Å": 2.02, "gained_by_changes_of_spin_state_eV": 0.05, "drift_of_the_total_energy_%_of_the_kick": 6.0}, {"kick_eV": 7.445, "outcome": "H leaves", "after_fs": 33, "steps_calculated": 62, "highest_rise_of_its_centre_with_any_ligands_still_near_it_Å": 0.58, "kinetic_energy_along_the_normal_eV": 0.06, "binding_that_remains_eV": 0.02, "spare_eV": 0.15, "gained_by_changes_of_spin_state_eV": 0.03, "drift_of_the_total_energy_%_of_the_kick": -1.5}, {"kick_eV": 9.246, "outcome": "H leaves", "after_fs": 12, "steps_calculated": 42, "highest_rise_of_its_centre_with_any_ligands_still_near_it_Å": 0.24, "kinetic_energy_along_the_normal_eV": 2.32, "binding_that_remains_eV": 0.02, "spare_eV": 2.28, "gained_by_changes_of_spin_state_eV": 0.01, "drift_of_the_total_energy_%_of_the_kick": 0.2}], "the_slowest_flight_that_left": {"about": "In r²SCAN, after the kick of 7.445 eV. The rise, the kinetic energy and the pull are along the normal, for the centre of mass of the kicked atoms with any ligands that hung on them, less any that have broken away. Their moment is that within the PAW spheres, which hold only part of it.", "columns": ["fs", "rise_Å", "kinetic_energy_eV", "the_cell's_potential_energy_eV", "pull_back_eV_per_Å", "moment_μB"], "rows": [[28.71, 0.51, 0.3, 6.38, 0.09, 0.27]], "hardest_pull_eV_per_Å": 0.91, "at_a_rise_of_Å": 0.05, "as_H_comes_clear": {"angle_from_the_normal_deg": 72, "kinetic_energy_of_its_sideways_motion_eV": 0.55, "kinetic_energy_of_the_slab_eV": 0.34, "largest_move_of_an_atom_of_the_slab_Å": 0.45}}, "least_energy_of_a_particle_that_could_give_the_kick": {"about": "By the kinematics of one elastic head-on collision, from the r²SCAN threshold. They hold only for one direct hit from behind the atom, as by an electron that has crossed a thin foil, and aren't thresholds for a plasma's ions.", "an_ion_eV": {"He": 11.3, "Ne": 40.0, "Ar": 75.5, "Kr": 154.0, "Xe": 240.0}, "an_electron_keV": 3.32}, "tests_of_the_method": {"The frozen removal energy in r²SCAN on a shifted 2×2 mesh": {"eV": 6.39, "difference_eV": 0.0, "difference_%": 0.0}}, "structure": {"about": "In Å, with atoms counted from 0.", "cell": [[12.857, 0.0, 0.0], [-2.052, 12.692, 0.0], [0.0, 0.0, 23.7]], "symbols": ["O", "O", "O", "O", "Si", "Si", "Si", "Si", "O", "O", "O", "O", "Si", "Si", "Si", "Si", "O", "O", "O", "O", "O", "O", "O", "O", "Si", "Si", "Si", "Si", "O", "O", "O", "O", "H", "H", "H", "H", "H", "H", "H", "H", "Si", "O", "O", "O", "O", "Si", "O", "Si", "O", "O", "Si", "O", "Si", "O", "F", "F", "H", "F", "Si", "O", "O", "O", "O", "Si", "O", "Si", "O", "O", "Si", "O", "Si", "O", "F", "H", "F", "F", "Si", "O", "O", "O", "O", "Si", "O", "Si", "O", "O", "Si", "O", "Si", "O", "F", "F", "H", "F", "F", "Si", "O", "O", "O", "O", "Si", "O", "Si", "O", "O", "Si", "O", "Si", "O", "F", "F", "H", "H", "H", "F", "H", "F", "F", "F", "H"], "positions": [[7.535, 10.621, 3.332], [5.86, 1.102, 3.332], [11.262, 7.448, 3.332], [2.133, 4.275, 3.332], [8.264, 12.061, 3.355], [6.589, 2.542, 3.355], [-0.866, 8.888, 3.355], [2.862, 5.715, 3.355], [9.266, 0.518, 3.774], [5.539, 3.691, 3.774], [10.942, 10.037, 3.774], [1.812, 6.864, 3.774], [3.929, 9.813, 3.843], [2.254, 0.294, 3.843], [7.656, 6.64, 3.843], [11.383, 3.467, 3.843], [5.402, 9.162, 3.898], [1.675, 12.335, 3.898], [9.129, 5.989, 3.898], [0.0, 2.816, 3.898], [4.058, 11.358, 4.29], [2.383, 1.84, 4.29], [7.785, 8.186, 4.29], [11.512, 5.013, 4.29], [6.907, 9.536, 4.345], [5.232, 0.017, 4.345], [10.634, 6.363, 4.345], [1.505, 3.19, 4.345], [9.48, 12.096, 4.414], [7.806, 2.577, 4.414], [0.351, 8.923, 4.414], [4.078, 5.75, 4.414], [8.755, 12.333, 2.0], [7.08, 2.814, 2.0], [-0.375, 9.16, 2.0], [3.353, 5.987, 2.0], [3.405, 9.703, 2.474], [1.73, 0.184, 2.474], [7.132, 6.53, 2.474], [10.859, 3.357, 2.474], [9.1, 1.72, 4.857], [2.951, 9.021, 4.863], [6.992, 10.105, 5.852], [8.903, 1.191, 6.375], [5.892, 8.727, 7.792], [7.208, 9.517, 7.335], [7.595, 10.73, 8.298], [9.604, 1.366, 7.82], [11.143, 0.873, 7.72], [2.181, 9.237, 8.326], [5.107, 7.476, 8.413], [9.68, 7.895, 10.389], [7.198, 11.698, 9.514], [8.85, 0.457, 8.93], [4.79, 7.789, 9.928], [8.484, 11.857, 10.425], [6.124, 10.205, 10.725], [8.419, 8.489, 7.329], [7.426, -7.796, 4.852], [1.272, -0.498, 4.866], [5.317, 0.588, 5.854], [7.214, -8.311, 6.37], [4.13, -0.888, 7.654], [5.433, -0.01, 7.35], [5.635, 1.215, 8.357], [7.959, -8.107, 7.791], [9.482, -8.624, 7.644], [0.514, -0.349, 8.291], [3.381, -2.096, 8.392], [8.023, -1.578, 10.409], [5.196, 2.229, 9.503], [7.198, -8.97, 8.921], [3.009, -1.699, 9.871], [6.525, -1.209, 10.24], [5.601, -0.987, 10.077], [6.717, -0.944, 7.409], [-0.033, -1.455, 4.854], [-6.177, 5.849, 4.863], [-2.133, 6.911, 5.862], [-0.274, -2.004, 6.357], [-3.228, 5.501, 7.793], [-1.912, 6.291, 7.332], [-1.51, 7.476, 8.319], [0.472, -1.882, 7.786], [1.994, -2.382, 7.61], [-6.894, 6.126, 8.263], [-4.036, 4.273, 8.426], [0.554, 4.866, 10.498], [-1.917, 8.461, 9.517], [-0.26, -2.792, 8.91], [-4.356, 4.589, 9.942], [-0.658, 8.603, 10.46], [-0.833, 5.313, 10.523], [-1.785, 5.579, 10.475], [-0.713, 5.248, 7.307], [3.698, -4.624, 4.856], [-2.45, 2.675, 4.865], [1.588, 3.759, 5.859], [3.487, -5.153, 6.37], [0.535, 2.239, 7.735], [1.803, 3.132, 7.324], [2.105, 4.271, 8.395], [4.227, -4.977, 7.799], [5.767, -5.442, 7.636], [-3.214, 2.901, 8.31], [-0.276, 1.034, 8.402], [1.299, 2.69, 11.683], [1.779, 5.343, 9.549], [3.506, -5.92, 8.899], [-0.446, 1.387, 9.947], [3.084, 5.421, 10.443], [2.208, 2.445, 11.456], [0.774, 4.033, 11.034], [0.739, 1.976, 11.343], [3.063, 2.166, 7.297], [9.823, 6.983, 10.708], [6.218, 2.161, 10.696], [3.763, 1.895, 10.101], [7.377, 8.774, 10.442], [8.294, 8.432, 10.465]], "held_atoms": [0, 1, 2, 3, 4, 5, 6, 7, 8, 9, 10, 11, 12, 13, 14, 15, 16, 17, 18, 19, 20, 21, 22, 23, 24, 25, 26, 27, 28, 29, 30, 31, 32, 33, 34, 35, 36, 37, 38, 39], "kicked_atoms": [92], "direction_of_the_kick": [0, 0, 1], "moves_of_over_0.2_Å_by_the_end_of_the_trial_at_7.445_eV": {"H 92": [-3.02, 0.98, 3.26], "F 93": [0.1, -0.02, 0.43]}}, "run_times": ["r²SCAN relaxation in VASP (120 atoms): 548 s on 32 vCPUs (AMD EPYC).", "single point in VASP (r²SCAN), 6 runs (119 to 120 atoms): 108 to 593 s each on 32 vCPUs (AMD EPYC, Intel Xeon).", "single points of a free atom or molecule in VASP, in several spin states (r²SCAN) (1 atoms): 19 s on 16 vCPUs (Intel Xeon).", "a leg of a r²SCAN trajectory in VASP, 8 runs (120 atoms): 565 to 4,624 s each on 32 vCPUs (AMD EPYC, Intel Xeon).", "single points in VASP (r²SCAN, r²SCAN+rVV10, PBEsol, RPBE), 2 runs (119 to 120 atoms): 248 to 339 s each on 32 vCPUs (AMD EPYC).", "single points of a free atom or molecule in VASP, in several spin states (r²SCAN, r²SCAN+rVV10, PBEsol, RPBE) (1 atoms): 44 s on 16 vCPUs (Intel Xeon).", "r²SCAN single point in VASP, with Bader's charges by critic2 (120 atoms): 102 s on 32 vCPUs (AMD EPYC).", "single points in VASP (r²SCAN, HSE06), 2 runs (119 to 120 atoms): 449 to 1,176 s each on 32 vCPUs (AMD EPYC).", "single points of a free atom or molecule in VASP, in several spin states (r²SCAN, HSE06) (1 atoms): 64 s on 16 vCPUs (AMD EPYC)."]}